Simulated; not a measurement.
{"formula": "K9Y3Si12O32F2", "space_group": "P-1", "property": "effective masses", "method": {"name": "r²SCAN without spin–orbit coupling or phonons, as the bare bands' conductivity masses, averaged over each edge's carriers at 300 K", "program": "The DFT code and BoltzTraP2 26.3.1", "known_error": "We have no test on bands as narrow as its holes', whose masses depend strongly on the functional, and whose real carriers often hop as small polarons, while in our tests the electrons' masses of 12 semiconductors were 8% off HSE06's."}, "notes": ["A carrier's mass is the harmonic mean over directions.", "The distance to the next band is the least at one k-point, among the states within 0.1 eV of the edge.", "A density-of-states mass gives the effective density of states at 300 K, and can lie under the conductivity mass where a band isn't parabolic.", "Values are capped at 50 mₑ. A heavier mass is only rough, and the interpolation's noise can make it far too light.", "The remaining notes are on the crystal's structure and ground state.", "The gap in r²SCAN is typically 20 to 30% too narrow, by our tests."], "structure": {"cell": {"a": 6.841, "b": 11.37, "c": 11.392, "alpha": 87.68, "beta": 89.88, "gamma": 80.53}, "sites": [["K", "1a", 0, 0, 0], ["K", "2i", 0.2283, 0.3866, 0.9819], ["K", "2i", 0.3275, 0.1956, 0.2232], ["K", "2i", 0.3368, 0.1541, 0.7861], ["K", "2i", 0.4802, 0.6699, 0.4879], ["Y", "1f", 0.5, 0, 0.5], ["Y", "2i", 0.0123, 0.5118, 0.6623], ["Si", "2i", 0.0574, 0.2322, 0.5107], ["Si", "2i", 0.1555, 0.9099, 0.3027], ["Si", "2i", 0.164, 0.8639, 0.6902], ["Si", "2i", 0.1894, 0.6952, 0.1614], ["Si", "2i", 0.2153, 0.665, 0.8807], ["Si", "2i", 0.4848, 0.4864, 0.2594], ["O", "2i", 0.0009, 0.6491, 0.2166], ["O", "2i", 0.0078, 0.7923, 0.6259], ["O", "2i", 0.0323, 0.3757, 0.5152], ["O", "2i", 0.0402, 0.6026, 0.8359], ["O", "2i", 0.0457, 0.9945, 0.7273], ["O", "2i", 0.1124, 0.8146, 0.4055], ["O", "2i", 0.192, 0.8372, 0.1805], ["O", "2i", 0.2012, 0.6807, 0.0208], ["O", "2i", 0.2215, 0.7965, 0.8187], ["O", "2i", 0.2734, 0.162, 0.5415], ["O", "2i", 0.31, 0.4253, 0.3144], ["O", "2i", 0.336, 0.5121, 0.6513], ["O", "2i", 0.3418, 0.9692, 0.3328], ["O", "2i", 0.3565, 0.8743, 0.6165], ["O", "2i", 0.4027, 0.6269, 0.2156], ["O", "2i", 0.4347, 0.5829, 0.8617], ["F", "2i", 0.2465, 0.1597, 0.0047]], "relaxed_in": "r²SCAN", "starting_structure": "a measured one from the Crystallography Open Database"}, "values": {"electron_mass_mₑ": 0.53, "electron_masses_by_direction_mₑ": {"at 9° from the normal to the ac plane": 0.52, "at 5° from [10−1]": 0.53, "at 27° from [101]": 0.54}, "electron_density_of_states_mass_mₑ": 0.53, "effective_density_of_conduction_states_at_300_K_per_cm3": 9.6e+18, "conduction_bottom_at": "Γ", "distance_to_the_next_conduction_band_eV": 1.14, "hole_mass_mₑ": 14, "hole_masses_by_direction_mₑ": {"at 3° from a": 5.5, "at 4° from the normal to the ac plane": 38, "normal to the ab plane": "over 50"}, "hole_density_of_states_mass_mₑ": 13, "effective_density_of_valence_states_at_300_K_per_cm3": 1.1e+21, "valence_top_at": "Γ", "distance_to_the_next_valence_band_eV": 0.0}, "ground_state": {"method": "r²SCAN", "program": "dft", "energy_above_hull_meV_per_atom": 0, "magnetic_order": "none"}, "notes_on_the_results": {"notes": ["Holes, whose edge lies at Γ: 5.54 mₑ at 3° from a, 38.2 at 4° from the normal to the ac plane and 680 normal to the ab plane, with a harmonic mean of 14.4. Their density-of-states mass, with all bands and valleys, is 12.7 mₑ. At the edge's own wavevector, the next band lies 0.01 eV lower. Among the states within 0.1 eV of the edge, that vertical distance falls to zero."]}, "run_times": {"this_property": ["r²SCAN single point with band energies, 6 runs (58 atoms, 12 k-points): from 12 s (bands at 1 k-point) to 2.1 min (bands at 210 k-points) on 16 vCPUs (AMD EPYC), summing to 8.0 min.", "BoltzTraP2, band interpolation and Boltzmann transport (58 atoms, 14 bands, 475 irreducible k-points): 6 s on 4 vCPUs (AMD EPYC).", "Together these used 2.1 vCPU-hours."]}}